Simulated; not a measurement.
{"formula": "Rb2KGaAs2", "space_group": "Ibam", "property": "Bader charges", "method": {"name": "r²SCAN+rVV10, with Bader's analysis of the density", "program": "our DFT code", "known_error": "In our tests on over 100 crystals, our DFT code's and VASP's mean charges of an element differed by 0.01 e in the median, and by about 0.3 e at most, in perchlorates, where our DFT code's match a calculation with all the electrons."}, "notes": ["A Bader charge is not an oxidation state: in a salt it's usually smaller, and in an alloy it also counts how the atoms share the space.", "Our own script averages the atoms' charges, and gives any maximum of the density on a bond between two like atoms of a non-metal or metalloid to those atoms."], "caution": "The crystal's structure or ground state is in some doubt; see the notes after the results.", "values": {"mean_charges_e": {"Rb": 0.73, "K": 0.71, "Ga": 0.59, "As": -1.38}, "mean_basin_volumes_Å3": {"Rb": 32.5, "K": 22.1, "Ga": 17.0, "As": 44.3}}, "structure": {"cell": {"a": 7.657, "b": 14.856, "c": 6.785}, "sites": [["Rb", "8j", 0.2269, 0.3254, 0], ["K", "4a", 0, 0, 0.25], ["Ga", "4b", 0.5, 0, 0.25], ["As", "8j", 0.1803, 0.5889, 0]], "relaxed_in": "r²SCAN+rVV10", "starting_structure": "a calculated one from the Alexandria database"}, "ground_state": {"method": "r²SCAN+rVV10", "program": "our DFT code", "energy_above_hull_meV_per_atom": 0, "magnetic_order": "none"}, "notes_on_the_results": {"notes": ["The remaining notes are on the crystal's structure and ground state.", "At its size, the gap in r²SCAN+rVV10 is typically 20 to 40% too narrow, by our tests, and can be under half the real one."]}, "run_times": {"this_property": ["Our DFT code, r²SCAN+rVV10 single point with Bader charges (12 atoms, 96 k-points): 53 s on 4 vCPUs (Intel Xeon)."]}}